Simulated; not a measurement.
{"formula": "ZnMn3O7", "space_group": "R-3", "property": "surface energy and band edges", "of": {"face": "(1 0 -1 4)", "termination": "O, with O at 0.44 Å and Mn at 0.71 Å beneath it as cut"}, "method": {"name": "r²SCAN+U (U = 1.7 eV on Mn) on a slab, with HSE06 for the band edges that are marked so", "program": "dft", "known_error": "Magnets with a gap are untested, and on ten faces of other crystals ionisation energies were on average 0.8 eV too low in r²SCAN and 0.4 eV off in HSE06, and up to 1.7 and 1.1 too low. No slab in those tests had a U."}, "notes": ["The slab was started in the crystal's magnetic order, and no other was tried at the face.", "The band edges are the crystal's own, and leave out the face's states in the gap.", "The moments are sizes, for each element's outermost atoms, however deep those lie. Each is within a sphere whose radius is about 0.4 of its atom's shortest bond, so a change in that bond at the face changes the value by that alone.", "The cut isn't flat, but goes round some atoms.", "The cut breaks 5.3 Mn–O (1.87 to 1.90 Å) and 5.3 Zn–O (1.95 to 1.96 Å) bonds per nm², for the two new faces together.", "With a U, the d or f electrons at a face may have several states, and no other was sought.", "The slab is bare and stoichiometric. A learned potential (PET-OMat) chose its cut and starting positions, from which r²SCAN+U relaxed it, with its middle held. A reconstruction may have been missed.", "The remaining notes are on the crystal's structure and ground state.", "In our tests on oxides, the gap in r²SCAN with a U missed measured ones by 0.5 eV on average, and was about as often too wide as too narrow.", "r²SCAN+U can choose the wrong magnetic order, or give one to a crystal that really has none."], "structure": {"cell": {"a": 7.561, "c": 14.253}, "sites": [["Zn", "6c", 0, 0, 0.1269], ["Mn", "18f", 0.0496, 0.2445, 0.6654], ["O", "6c", 0, 0, 0.2641], ["O", "18f", 0.0445, 0.2378, 0.4002], ["O", "18f", 0.0532, 0.2585, 0.9276]], "relaxed_in": "r²SCAN+U (U = 1.7 eV on Mn)", "starting_structure": "a calculated one from the Materials Project", "slab": {"atoms": 132, "thickness_A": 18.8, "surface_cell": {"a": 7.56, "b": 9.94, "gamma": 90.0}}}, "values": {"surface_energy_J_per_m2": 1.05, "ionisation_energy_eV": 7.92, "electron_affinity_eV": 5.86, "ionisation_energy_hse06_eV": 8.87, "electron_affinity_hse06_eV": 5.5, "gap_at_face_eV": 1.05, "filled_surface_states_above_valence_top_eV": 1.01, "tensile_surface_stress_averaged_over_directions_N_per_m": 0.2, "outer_atoms_move_out_from_slab_middle_A": {"O": -0.06}, "moment_within_spheres_of_topmost_atoms_μB": {"Mn": 2.5}, "their_moment_within_spheres_in_the_crystal_μB": {"Mn": 2.62}}, "ground_state": {"method": "r²SCAN+U", "program": "dft", "energy_above_hull_meV_per_atom": 20, "magnetic_order": "ferromagnetic"}, "notes_on_the_results": {"notes": ["Another cut of this face gives 0.97 J/m²."]}, "run_times": {"this_property": ["The learned potential PET-OMat, first guess at the structure, which DFT may not use (22 atoms): 11 s on 4 vCPUs (AMD EPYC).", "The learned potential PET-OMat, screening and relaxations of candidate slabs, 4 runs: from 1.9 min (at most 96 atoms, 1 face) to 6.7 min (at most 200 atoms, 7 faces) on 16 vCPUs, summing to 16 min.", "r²SCAN+U relaxation in a fixed cell, 10 runs (spin-polarised, cell with vacuum): from 35 s (66 atoms, 9 k-points, 5 steps) to 4.0 min (88 atoms, 6 k-points, 11 steps) on 16 vCPUs, summing to 25 min.", "r²SCAN+U single point, 17 runs (spin-polarised): from 17 s (66 atoms, 4 k-points, cell with vacuum) to 3.5 min (132 atoms, 12 k-points, cell with vacuum) on 16 vCPUs, summing to 23 min.", "r²SCAN+U single point, 2 runs (22 atoms, spin-polarised): 13 s (54 k-points) and 26 s (60 k-points) on 4 vCPUs (AMD EPYC).", "r²SCAN+U single point with band energies, 5 runs (spin-polarised, cell with vacuum): from 95 s (110 atoms, 9 k-points, bands at 8 k-points) to 5.7 min (132 atoms, 12 k-points, bands at 17 k-points) on 16 vCPUs (AMD EPYC), summing to 21 min.", "r²SCAN+U single point with band energies (22 atoms, 50 k-points, bands at 1 k-point, spin-polarised): 14 s on 4 vCPUs (AMD EPYC).", "HSE06 single point with band energies (22 atoms, 50 k-points, bands at 3 k-points, spin-polarised): 51 s on 16 vCPUs (AMD EPYC).", "HSE06 single point, 5 runs (spin-polarised, cell with vacuum): from 2.1 min (66 atoms, 4 k-points) to 17 min (88 atoms, 6 k-points) on 16 vCPUs (AMD EPYC), summing to 33 min.", "Together these used 32 vCPU-hours.", "These runs were for 5 cuts of its faces together."]}}